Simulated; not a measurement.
{"formula": "NaHf2VF11", "space_group": "C2/m", "property": "orbital make-up of the electronic states", "method": {"name": "r²SCAN+U (U = 1 eV on V), with Löwdin's projections of the states", "program": "our DFT code", "known_error": "In our tests on eleven compounds of Cr to Ni, VASP's U, which acts on other orbitals than our DFT code's, gave the d states 1 to 9 points more of the valence edge, in one made the lowest empty state another band's, and moved the d states' centre up by up to 0.4 eV and the anion's p down by up to 0.6 in the five where those were compared, while another choice of orbitals often changes a share by 10 to 60% of itself."}, "notes": ["Our DFT code projects the states on free atoms' orbitals, made orthogonal by Löwdin's method, and our own script averages over energy, so counts and shares are approximate.", "A shell's centre is the mean energy of the middle 80% of its filled states, over all its element's atoms, and its marks are the means around their 10% and 90% points. Its count includes its share of the bonds, so a formally empty shell has one too.", "What a shell has below the lowest energy that is counted, as in the 2s bands of N, O and F, is left out, so its count can be short.", "Energies are from the valence-band top, and states are counted down to −12 eV. A shell may have gaps between its marks, so its centre is a mean and needn't be a level. Weight in a distant band can pull a mark far out, and the centre too.", "The U lowers the filled states of the shell that it acts on and raises the empty ones, so these figures depend on its size.", "The shares of the highest filled and the lowest empty state are means over any states that are degenerate with them. Those within 0.3 eV can differ, since a flatter band nearby can outweigh that state.", "The rest of the states lies in shells that aren't named, such as most elements' outer s, or in no orbital, as between the atoms. Most metals' empty p shells aren't projected on, so their neighbours' counts and shares take in part of that weight.", "These states are calculated without spin–orbit coupling, which would split Hf 5d.", "The remaining notes are on the crystal's structure and ground state.", "In our tests on five chlorides and bromides, the gap in r²SCAN with a U was up to 1.5 eV too narrow. We have tested no fluoride, whose gap may be several eV too narrow.", "r²SCAN+U can choose the wrong magnetic order, or give one to a crystal that really has none."], "values": {"filled_shells": {"Hf 5d": {"electrons_per_atom": 1.4, "centre_eV": -7.57, "lower_mark_eV": -8.7, "upper_mark_eV": -6.1}, "V 3d": {"electrons_per_atom": 3.4, "centre_eV": -0.6, "lower_mark_eV": -6.6, "upper_mark_eV": 0.0}, "F 2p": {"electrons_per_atom": 5.6, "centre_eV": -6.43, "lower_mark_eV": -8.2, "upper_mark_eV": -5.4}}, "shares_within_0.3_eV_of_the_valence_band_top_percent": {"V 3d": 92, "F 2p": 6, "Hf 5d": 1}, "shares_within_0.3_eV_of_the_conduction_band_bottom_percent": {"Hf 5d": 83, "F 2p": 12, "V 3d": 1, "the rest": 4}, "shares_of_the_highest_filled_state_percent": {"V 3d": 92, "F 2p": 7, "Hf 5d": 1, "the rest": 1}, "shares_of_the_lowest_empty_state_percent": {"Hf 5d": 88, "F 2p": 9, "V 3d": 1, "the rest": 2}}, "structure": {"cell": {"a": 9.158, "b": 6.755, "c": 7.754, "beta": 116.2}, "sites": [["Na", "2a", 0, 0, 0], ["Hf", "4i", 0.4967, 0, 0.7664], ["V", "2c", 0, 0, 0.5], ["F", "2d", 0, 0.5, 0.5], ["F", "4g", 0, 0.3303, 0], ["F", "4i", 0.2523, 0, 0.649], ["F", "4i", 0.2661, 0, 0.1072], ["F", "8j", 0.0127, 0.2078, 0.3072]], "relaxed_in": "r²SCAN+U (U = 1 eV on V)", "starting_structure": "a measured one from the Crystallography Open Database"}, "ground_state": {"method": "r²SCAN+U", "program": "our DFT code", "energy_above_hull_meV_per_atom": 0, "magnetic_order": "antiferromagnetic"}, "run_times": {"this_property": ["Our DFT code, r²SCAN+U single point with density of states (30 atoms, 48 k-points, 486-point k-mesh for the density of states, spin-polarised): 2.0 min on 16 vCPUs (AMD EPYC)."]}}